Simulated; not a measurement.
{"formula": "C4H17N8O4PS2", "space_group": "P-1", "property": "orbital make-up of the electronic states", "method": {"name": "r²SCAN+rVV10, with Löwdin's projections of the states", "program": "our DFT code", "known_error": "In our tests on 61 crystals, our DFT code and VASP agreed within 0.05 eV on a centre and 1 point on a share nine times in ten, but another choice of orbitals often changes a share by 10 to 60% of itself, and typically moves a centre by 0.1 eV, or by 0.3 for an early metal's d and 0.7 for a metal's p."}, "notes": ["Our DFT code projects the states on free atoms' orbitals, made orthogonal by Löwdin's method, and our own script averages over energy, so counts and shares are approximate.", "A shell's centre is the mean energy of the middle 80% of its filled states, over all its element's atoms, and its marks are the means around their 10% and 90% points. Its count includes its share of the bonds, so a formally empty shell has one too.", "Energies are from the valence-band top, and states are counted down to −12 eV. A shell may have gaps between its marks, so its centre is a mean and needn't be a level. Weight in a distant band can pull a mark far out, and the centre too.", "The shares of the highest filled and the lowest empty state are means over any states that are degenerate with them. Those within 0.3 eV can differ, since a flatter band nearby can outweigh that state.", "The rest of the states lies in shells that aren't named, such as most elements' outer s, or in no orbital, as between the atoms.", "The remaining notes are on the crystal's structure and ground state.", "In a crystal of molecules, the gap in r²SCAN+rVV10 was typically 35 to 45% narrower than by G₀W₀ in our tests."], "caution": "Some of these results are doubtful; see the notes after them.", "structure": {"cell": {"a": 7.532, "b": 7.844, "c": 12.14, "alpha": 73.56, "beta": 73.58, "gamma": 86.05}, "sites": [["C", "2i", 0.019, 0.1549, 0.1406], ["C", "2i", 0.0583, 0.6719, 0.5311], ["C", "2i", 0.1454, 0.1078, 0.8606], ["C", "2i", 0.2588, 0.2072, 0.4431], ["H", "2i", -0.0043, 0.3377, 0.8621], ["H", "2i", 0.0467, 0.8474, 0.3776], ["H", "2i", 0.1288, 0.911, 0.1341], ["H", "2i", 0.1122, 0.5089, 0.6803], ["H", "2i", 0.1602, 0.403, 0.3209], ["H", "2i", 0.2116, 0.3231, 0.14], ["H", "2i", 0.2318, 0.3471, 0.8585], ["H", "2i", 0.2685, 0.7518, 0.3842], ["H", "2i", 0.2916, 0.1069, 0.1302], ["H", "2i", 0.2987, 0.5498, 0.5519], ["H", "2i", 0.3118, 0.899, 0.8603], ["H", "2i", 0.4178, 0.0928, 0.8647], ["H", "2i", 0.4467, 0.6493, 0.0104], ["H", "2i", 0.4562, 0.3506, 0.2933], ["H", "2i", 0.4162, 0.2349, 0.6225], ["H", "2i", 0.4708, 0.8408, 0.6144], ["H", "2i", 0.4749, 0.3619, 0.6877], ["P", "2i", 0.3795, 0.6504, 0.1311], ["O", "2i", 0.2024, 0.5361, 0.1821], ["O", "2i", 0.345, 0.8438, 0.1328], ["O", "2i", 0.4705, 0.432, 0.8079], ["O", "2i", 0.498, 0.3331, 0.6105], ["N", "2i", -0.0053, 0.0176, 0.8631], ["N", "2i", 0.128, 0.7559, 0.4178], ["N", "2i", 0.1212, 0.2768, 0.8598], ["N", "2i", 0.1225, 0.3164, 0.4078], ["N", "2i", 0.1619, 0.5617, 0.5913], ["N", "2i", 0.1896, 0.1981, 0.1359], ["N", "2i", 0.3065, 0.0305, 0.8597], ["N", "2i", 0.4239, 0.2377, 0.3642], ["S", "2i", 0.154, 0.6978, 0.8507], ["S", "2i", 0.2263, 0.0444, 0.5736]], "relaxed_in": "r²SCAN+rVV10", "starting_structure": "a measured one from the Crystallography Open Database"}, "values": {"filled_shells": {"C 2p": {"electrons_per_atom": 1.8, "centre_eV": -6.46, "lower_mark_eV": -9.6, "upper_mark_eV": -4.1}, "H 1s": {"electrons_per_atom": 0.5, "centre_eV": -7.7, "lower_mark_eV": -10.1, "upper_mark_eV": -3.6}, "P 3p": {"electrons_per_atom": 1.5, "centre_eV": -5.42, "lower_mark_eV": -8.0, "upper_mark_eV": -3.7}, "O 2p": {"electrons_per_atom": 5.0, "centre_eV": -3.12, "lower_mark_eV": -7.2, "upper_mark_eV": -1.2}, "N 2p": {"electrons_per_atom": 3.8, "centre_eV": -5.75, "lower_mark_eV": -9.8, "upper_mark_eV": -1.4}, "S 3p": {"electrons_per_atom": 4.4, "centre_eV": -1.29, "lower_mark_eV": -4.9, "upper_mark_eV": -0.1}}, "shares_within_0.3_eV_of_the_valence_band_top_percent": {"S 3p": 81, "N 2p": 11, "O 2p": 2, "H 1s": 1, "C 2p": 1, "the rest": 3}, "shares_within_0.3_eV_of_the_conduction_band_bottom_percent": {"C 2p": 49, "N 2p": 30, "S 3p": 11, "H 1s": 2, "the rest": 8}, "shares_of_the_highest_filled_state_percent": {"S 3p": 83, "N 2p": 10, "O 2p": 2, "H 1s": 1, "C 2p": 1, "the rest": 3}, "shares_of_the_lowest_empty_state_percent": {"C 2p": 47, "N 2p": 27, "S 3p": 11, "H 1s": 3, "the rest": 11}}, "ground_state": {"method": "r²SCAN+rVV10", "program": "our DFT code", "energy_above_hull_meV_per_atom": 73, "magnetic_order": "none"}, "notes_on_the_results": {"notes": ["What a shell has below the lowest energy that is counted, as in the 2s bands of N, O and F, is left out, so its count can be short. That limit may run through a band here, so the marks and centres of H 1s may depend on it.", "The remaining notes are on the crystal's structure and ground state.", "Its volume ends 5% smaller than in the measured structure from which it began. The calculation leaves out thermal and zero-point expansion."]}, "run_times": {"this_property": ["Our DFT code, r²SCAN+rVV10 single point with density of states (72 atoms, 48 k-points, 320-point k-mesh for the density of states): 6.2 min on 16 vCPUs (Intel Xeon)."]}}